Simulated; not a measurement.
{"formula": "Sc5Ge3", "space_group": "P6_3/mcm", "property": "Bader charges", "method": {"name": "r²SCAN, with Bader's analysis of the density", "program": "our DFT code", "known_error": "In our tests on over 100 crystals, our DFT code's and VASP's mean charges of an element differed by 0.01 e in the median, and by about 0.3 e at most, in perchlorates, where our DFT code's match a calculation with all the electrons."}, "notes": ["Sites are numbered by element in the order of the structure's list, and are given only where an element's atoms differ by 0.05 e or more.", "A Bader charge is not an oxidation state: in a salt it's usually smaller, and in an alloy it also counts how the atoms share the space.", "Our own script averages the atoms' charges, and gives any maximum of the density on a bond between two like atoms of a non-metal or metalloid to those atoms.", "Electrons between the atoms, as in an electride, count as an atom's unless the density has a maximum there."], "structure": {"cell": {"a": 7.936, "c": 5.902}, "sites": [["Sc", "4d", "1/3", "2/3", 0], ["Sc", "6g", 0.2412, 0, 0.25], ["Ge", "6g", 0.6072, 0, 0.25]], "relaxed_in": "r²SCAN", "starting_structure": "a calculated one from the Materials Project"}, "values": {"mean_charges_e": {"Sc": 1.37, "Ge": -2.21}, "charges_of_unlike_sites_e": {"Sc1": 1.44, "Sc2": 1.32}, "mean_basin_volumes_Å3": {"Sc": 13.2, "Ge": 31.0}, "electrons_outside_the_atoms_per_formula_unit": 0.2}, "ground_state": {"method": "r²SCAN", "program": "our DFT code", "energy_above_hull_meV_per_atom": 0, "magnetic_order": "none"}, "notes_on_the_results": {"notes": ["The density has maxima away from the nuclei, whose 0.20 electrons per formula unit belong to no atom."]}, "run_times": {"this_property": ["Our DFT code, r²SCAN single point with Bader charges (16 atoms, 441 k-points): 21 s on 16 vCPUs (AMD EPYC)."]}}